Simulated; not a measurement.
{"formula": "C10H14", "space_group": "P2_1/c", "property": "phonon spectrum", "method": {"name": "harmonic phonons by finite displacements in r²SCAN+rVV10", "program": "Our DFT code for the forces and phonopy 4.13 for the interpolation, with our own scripts for the force constants and sums", "known_error": "In our tests of r²SCAN, 11 of 136 crystals with a measured structure had an imaginary mode, and in 7 crystals whose lowest mode was at 20i to 73i cm⁻¹, VASP's lay within 9 cm⁻¹ of it."}, "notes": ["The LO–TO splitting is from Born charges and ε∞ found by perturbation theory in our DFT code with r²SCAN.", "The zone's boundary is listed only where a wave doubles the cell.", "The low modes, which move whole molecules or free atoms against one another, weren't tested against measurement.", "A negative frequency is an imaginary one.", "Wavevectors q are in the reciprocal axes of the conventional cell.", "The remaining notes are on the crystal's structure and ground state.", "In a crystal of molecules, the gap in r²SCAN+rVV10 was typically 35 to 45% narrower than by G₀W₀ in our tests."], "caution": "Some of these results are doubtful; see the notes after them.", "structure": {"cell": {"a": 8.532, "b": 5.988, "c": 8.374, "beta": 110.53}, "sites": [["C", "4e", -0.0049, 0.1985, 0.4138], ["C", "4e", 0.134, 0.5445, 0.1537], ["C", "4e", 0.127, 0.1542, 0.5644], ["C", "4e", 0.2742, 0.592, 0.3189], ["C", "4e", 0.3903, 0.7216, 0.8032], ["H", "4e", -0.0074, 0.1457, 0.8468], ["H", "4e", 0.221, 0.6399, 0.4156], ["H", "4e", 0.2258, 0.2768, 0.6141], ["H", "4e", 0.3462, 0.0609, 0.8642], ["H", "4e", 0.3212, 0.5653, 0.7659], ["H", "4e", 0.445, 0.7373, 0.2068], ["H", "4e", 0.4924, 0.6924, 0.9239]], "relaxed_in": "r²SCAN+rVV10", "starting_structure": "a measured one from the Crystallography Open Database"}, "values": {"has_imaginary_modes": null, "highest_frequency_cm-1": 3167, "optical_frequencies_at_gamma_cm-1": [-35, 26, 54, 56, 70, 71, 72, 84, 86, 95, 109, 118, 123, 129, 138, 191, 199, 220, 224, 251, 260, 287, 297, 334, 341, 381, 389, 398, 401, 418, 425, 517, 524, 554, 559, 654, 655, 709, 713, 751, 755, 784, 790, 790, 796, 819, 819, 838, 842, 859, 864, 963, 964, 974, 974, 977, 977, 984, 986, 1038, 1038, 1042, 1045, 1076, 1080, 1080, 1084, 1086, 1086, 1137, 1139, 1197, 1198, 1217, 1223, 1226, 1229, 1267, 1272, 1275, 1278, 1331, 1338, 1338, 1338, 1351, 1351, 1368, 1370, 1376, 1379, 1383, 1389, 1442, 1444, 1462, 1463, 1469, 1470, 1473, 1476, 1479, 1482, 1488, 1490, 1490, 1492, 1538, 1538, 1602, 1603, 1640, 1642, 3005, 3005, 3005, 3005, 3015, 3016, 3017, 3017, 3052, 3053, 3054, 3054, 3087, 3089, 3090, 3092, 3097, 3097, 3097, 3098, 3151, 3151, 3152, 3153, 3163, 3164, 3167, 3167], "frequencies_at_zone_boundary_cm-1": {"q = (1/2, 0, 0)": [-47, 33, 36, 46, 46, 54, 56, 62, 68, 71, 77, 77, 104, 104, 110, 118, 137, 138, 191, 196, 222, 229, 244, 248, 291, 304, 335, 342, 384, 385, 397, 399, 418, 425, 521, 525, 552, 561, 655, 655, 709, 709, 752, 756, 782, 787, 792, 798, 819, 820, 840, 841, 860, 864, 961, 964, 971, 975, 979, 980, 985, 986, 1038, 1039, 1048, 1049, 1074, 1074, 1081, 1083, 1084, 1085, 1139, 1139, 1197, 1197, 1217, 1223, 1226, 1229, 1271, 1274, 1274, 1274, 1332, 1336, 1337, 1339, 1349, 1351, 1370, 1371, 1376, 1378, 1383, 1389, 1443, 1443, 1462, 1463, 1470, 1471, 1472, 1476, 1478, 1481, 1489, 1490, 1490, 1492, 1537, 1539, 1602, 1602, 1640, 1642, 3005, 3005, 3005, 3006, 3015, 3017, 3017, 3017, 3052, 3053, 3054, 3054, 3088, 3089, 3090, 3092, 3097, 3097, 3098, 3098, 3151, 3151, 3152, 3153, 3163, 3164, 3166, 3167], "q = (1/2, 0, 1/2)": [-19, -19, 40, 40, 45, 45, 70, 70, 77, 77, 82, 82, 88, 88, 112, 112, 138, 138, 194, 194, 223, 223, 256, 256, 293, 293, 337, 337, 385, 385, 399, 399, 422, 422, 520, 520, 558, 558, 655, 655, 711, 711, 753, 753, 786, 786, 794, 794, 819, 819, 843, 843, 862, 862, 962, 962, 976, 976, 977, 977, 985, 985, 1038, 1038, 1044, 1044, 1077, 1077, 1083, 1083, 1086, 1086, 1138, 1138, 1198, 1198, 1219, 1219, 1228, 1228, 1271, 1271, 1275, 1275, 1333, 1333, 1339, 1339, 1351, 1351, 1369, 1369, 1377, 1377, 1387, 1387, 1443, 1443, 1466, 1466, 1468, 1468, 1474, 1474, 1480, 1480, 1488, 1488, 1492, 1492, 1538, 1538, 1602, 1602, 1642, 1642, 3005, 3005, 3006, 3006, 3016, 3016, 3017, 3017, 3052, 3052, 3054, 3054, 3088, 3088, 3091, 3091, 3097, 3097, 3098, 3098, 3151, 3151, 3152, 3152, 3164, 3164, 3166, 3166], "q = (0, 0, 1/2)": [-2, -2, 39, 39, 44, 44, 58, 58, 70, 70, 80, 80, 98, 98, 118, 118, 137, 137, 195, 195, 226, 226, 246, 246, 297, 297, 338, 338, 384, 384, 397, 397, 422, 422, 523, 523, 557, 557, 654, 654, 709, 709, 753, 753, 784, 784, 796, 796, 819, 819, 842, 842, 862, 862, 963, 963, 972, 972, 980, 980, 986, 986, 1039, 1039, 1048, 1048, 1074, 1074, 1081, 1081, 1084, 1084, 1139, 1139, 1197, 1197, 1219, 1219, 1228, 1228, 1270, 1270, 1277, 1277, 1333, 1333, 1339, 1339, 1351, 1351, 1370, 1370, 1376, 1376, 1387, 1387, 1443, 1443, 1467, 1467, 1468, 1468, 1474, 1474, 1480, 1480, 1487, 1487, 1492, 1492, 1538, 1538, 1602, 1602, 1641, 1641, 3005, 3005, 3005, 3005, 3016, 3016, 3017, 3017, 3052, 3052, 3054, 3054, 3089, 3089, 3091, 3091, 3097, 3097, 3098, 3098, 3151, 3151, 3152, 3152, 3164, 3164, 3167, 3167], "q = (1/2, 1/2, 0)": [22, 22, 42, 42, 57, 57, 66, 66, 75, 75, 77, 77, 98, 98, 120, 120, 131, 131, 190, 190, 210, 210, 254, 254, 295, 295, 341, 341, 385, 385, 398, 398, 421, 421, 524, 524, 561, 561, 656, 656, 709, 709, 754, 754, 783, 783, 795, 795, 820, 820, 848, 848, 851, 851, 967, 967, 972, 972, 980, 980, 983, 983, 1038, 1038, 1053, 1053, 1075, 1075, 1082, 1082, 1084, 1084, 1138, 1138, 1198, 1198, 1218, 1218, 1228, 1228, 1269, 1269, 1273, 1273, 1334, 1334, 1338, 1338, 1348, 1348, 1371, 1371, 1381, 1381, 1384, 1384, 1443, 1443, 1463, 1463, 1466, 1466, 1478, 1478, 1484, 1484, 1487, 1487, 1491, 1491, 1538, 1538, 1602, 1602, 1642, 1642, 3005, 3005, 3006, 3006, 3015, 3015, 3017, 3017, 3054, 3054, 3054, 3054, 3088, 3088, 3090, 3090, 3098, 3098, 3098, 3098, 3151, 3151, 3153, 3153, 3165, 3165, 3166, 3166], "q = (0, 1/2, 1/2)": [28, 28, 40, 40, 58, 58, 59, 59, 74, 74, 86, 86, 101, 101, 115, 115, 129, 129, 191, 191, 209, 209, 254, 254, 295, 295, 341, 341, 385, 385, 399, 399, 420, 420, 524, 524, 561, 561, 656, 656, 709, 709, 754, 754, 783, 783, 795, 795, 820, 820, 847, 847, 852, 852, 966, 966, 974, 974, 979, 979, 982, 982, 1038, 1038, 1053, 1053, 1075, 1075, 1082, 1082, 1084, 1084, 1138, 1138, 1197, 1197, 1218, 1218, 1228, 1228, 1270, 1270, 1272, 1272, 1334, 1334, 1337, 1337, 1348, 1348, 1371, 1371, 1382, 1382, 1383, 1383, 1443, 1443, 1465, 1465, 1467, 1467, 1475, 1475, 1483, 1483, 1488, 1488, 1491, 1491, 1538, 1538, 1602, 1602, 1642, 1642, 3005, 3005, 3006, 3006, 3016, 3016, 3016, 3016, 3054, 3054, 3054, 3054, 3088, 3088, 3090, 3090, 3098, 3098, 3098, 3098, 3151, 3151, 3152, 3152, 3165, 3165, 3166, 3166], "q = (0, 1/2, 0)": [36, 36, 40, 40, 55, 55, 68, 68, 74, 74, 81, 81, 103, 103, 117, 117, 127, 127, 186, 186, 227, 227, 239, 239, 297, 297, 342, 342, 384, 384, 400, 400, 421, 421, 521, 521, 561, 561, 656, 656, 711, 711, 754, 754, 786, 786, 792, 792, 819, 819, 847, 847, 852, 852, 967, 967, 976, 976, 977, 977, 981, 981, 1038, 1038, 1049, 1049, 1077, 1077, 1082, 1082, 1086, 1086, 1137, 1137, 1198, 1198, 1218, 1218, 1228, 1228, 1269, 1269, 1274, 1274, 1335, 1335, 1336, 1336, 1350, 1350, 1370, 1370, 1381, 1381, 1384, 1384, 1442, 1442, 1462, 1462, 1466, 1466, 1478, 1478, 1485, 1485, 1487, 1487, 1491, 1491, 1538, 1538, 1602, 1602, 1642, 1642, 3005, 3005, 3006, 3006, 3015, 3015, 3017, 3017, 3054, 3054, 3054, 3054, 3088, 3088, 3090, 3090, 3098, 3098, 3098, 3098, 3151, 3151, 3153, 3153, 3165, 3165, 3166, 3166], "q = (1/2, 1/2, 1/2)": [39, 39, 40, 40, 50, 50, 63, 63, 76, 76, 88, 88, 104, 104, 114, 114, 124, 124, 187, 187, 226, 226, 240, 240, 296, 296, 342, 342, 384, 384, 401, 401, 420, 420, 521, 521, 561, 561, 656, 656, 711, 711, 754, 754, 786, 786, 792, 792, 819, 819, 848, 848, 852, 852, 967, 967, 976, 976, 977, 977, 981, 981, 1037, 1037, 1049, 1049, 1077, 1077, 1082, 1082, 1086, 1086, 1137, 1137, 1198, 1198, 1219, 1219, 1228, 1228, 1269, 1269, 1273, 1273, 1336, 1336, 1336, 1336, 1350, 1350, 1370, 1370, 1382, 1382, 1383, 1383, 1442, 1442, 1466, 1466, 1466, 1466, 1476, 1476, 1482, 1482, 1489, 1489, 1491, 1491, 1538, 1538, 1602, 1602, 1642, 1642, 3005, 3005, 3005, 3005, 3016, 3016, 3016, 3016, 3053, 3053, 3054, 3054, 3088, 3088, 3090, 3090, 3098, 3098, 3098, 3098, 3151, 3151, 3153, 3153, 3165, 3165, 3166, 3166]}, "dispersion_cm-1": {"(ζ, 0, 0)": {"ζ = 0": [-35, 0, 0, 0, 26, 54, 56, 70, 71, 72, 84, 86, 95, 109, 118, 123, 130, "…", 3153, 3163, 3164, 3167, 3167], "ζ = 1/4*": [-42, 21, 22, 34, 38, 52, 59, 67, 72, 74, 78, 79, 94, 106, 118, "…", 3152, 3153, 3163, 3164, 3167, 3167], "ζ = 1/2": [-47, 33, 36, 46, 46, 54, 56, 62, 68, 71, 77, 77, 104, 104, 110, "…", 3153, 3163, 3164, 3166, 3167]}, "(0, ζ, 0)": {"ζ = 0": [-35, 0, 0, 0, 26, 54, 56, 70, 71, 72, 84, 86, 95, 109, 118, 123, 129, "…", 3153, 3164, 3164, 3167, 3167], "ζ = 1/4*": [-23, 24, 32, 38, 45, 52, 62, 65, 71, 77, 78, 88, 101, 102, 119, "…", 3153, 3164, 3164, 3166, 3166], "ζ = 1/2": [37, 37, 40, 40, 55, 55, 68, 68, 74, 74, 81, 81, 103, 103, 117, 117, 127, 127, 186, 186, 227, 227, 239, 239, 297, 297, 342, 342, 384, 384, "…", 3098, 3098, 3151, 3151, 3153, 3153, 3165, 3165, 3166, 3166]}, "(0, 0, ζ)": {"ζ = 0": [-35, 0, 0, 0, 26, 54, 56, 71, 71, 72, 84, 86, 95, 109, 118, 123, 129, "…", 3153, 3163, 3164, 3167, 3167], "ζ = 1/4": [-30, 21, 21, 26, 35, 49, 56, 68, 69, 72, 77, 90, 92, 108, 111, "…", 3153, 3163, 3164, 3167, 3167], "ζ = 1/2": [-2, -2, 39, 39, 44, 44, 58, 58, 70, 70, 80, 80, 98, 98, 118, 118, 137, 137, 195, 195, 226, 226, 246, 246, 297, 297, 338, 338, 385, 385, "…", 3098, 3098, 3151, 3151, 3152, 3152, 3164, 3164, 3167, 3167]}}, "density_of_states": {"bin_width_cm-1": 200, "percent_of_modes": [13, 8, 4, 7, 10, 10, 14, 11, 3, 0, 0, 0, 0, 0, 0, 19], "percent_imaginary": 0.4}, "mean_frequency_cm-1": null, "zero_point_energy_meV_per_atom": null, "vibrational_entropy_J_per_K_mol_atoms": null, "isochoric_heat_capacity_J_per_K_mol_atoms": null}, "ground_state": {"method": "r²SCAN+rVV10", "program": "our DFT code", "energy_above_hull_meV_per_atom": 83, "magnetic_order": "none"}, "notes_on_the_results": {"notes": ["The force constants are from frozen waves at 8 distinct wavevectors, on a superlattice that is at least 11 Å across. One more wave was calculated, where the interpolation was imaginary. 4 further waves were calculated apart, and the interpolation doesn't use them.", "It isn't settled whether any mode is imaginary. The lowest calculated mode is 47i cm⁻¹ at q = (1/2, 0, 0). That mode's stiffness is within the calculation's noise of zero. It has 56% of its kinetic energy on C and 44% on H. H moves furthest.", "The optical frequencies at Γ are without the shift of the longitudinal modes, which takes none above the highest.", "The sums over the modes don't count as values, since they need every mode to be real, which is in doubt. With every imaginary mode, which is 0.4% of all, taken as a real one of the same size, the sums over the zone give a mean frequency of 1298 cm⁻¹, a zero-point energy of 241.4 meV per atom, and at 298 K an entropy of 9.4 and a heat capacity of 7.7 J/(K·mol of atoms). The lowest gap in the spectrum runs from 140 to 186 cm⁻¹.", "The dispersion's lines are in the reciprocal axes of the conventional cell, and run from Γ up to the wave that doubles the primitive cell. A point with * is interpolated, which is least sure for the lowest branches, and can make a real mode imaginary. At ζ = 0 the longitudinal modes have their shift for that direction. Here the interpolation may well make the lowest modes too soft. Only the lowest and the highest modes are listed, and … stands for the rest.", "The remaining notes are on the crystal's structure and ground state.", "Its volume ends 11% smaller and its cell's c ends 7% shorter than in the measured structure from which it began. The calculation leaves out thermal and zero-point expansion."]}, "run_times": {"this_property": ["Our DFT code, r²SCAN+rVV10 single point, 590 runs: from 7 s (48 atoms, 32 k-points) to 1.9 min (144 atoms, 12 k-points) on 16 vCPUs (Intel Xeon), summing to 4.7 h.", "Our DFT code, r²SCAN DFPT permittivity and Born charges with their ground state (48 atoms, 24 k-points, further k-points of its own for the field's response): 29 s on 16 vCPUs (Intel Xeon).", "phonopy, phonon spectrum and thermal properties from given force constants (48 atoms): 23 s on 4 vCPUs (AMD EPYC).", "phonopy, phonon density of states from given force constants (48 atoms): 10 s on 4 vCPUs (AMD EPYC).", "phonopy, phonon dispersion from given force constants (48 atoms): 3 s on 4 vCPUs (AMD EPYC).", "Together these used 75 vCPU-hours."]}}